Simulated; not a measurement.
{"material": "HfN on Si(111)", "family": "metallic compounds on silicon and germanium", "design": {"semiconductor": "Si", "face": "(111)", "contact": "HfN"}, "name": "HfN on Si(111)", "semiconductor": "Si", "semiconductor_face": "(111)", "contact": "HfN", "contact_structure": "rock salt", "contact_space_group": "Fm-3m", "spin": "none, so any magnetic order is left out", "terminating_element": null, "segregated_element": null, "method": "Periodic cells of alternating semiconductor and contact, each with two interfaces and its own orientation of the contact, which takes the strain. The learned potential PET-MAD chose each cell's endings and arrangement. Our DFT code then relaxed all but the semiconductor's middle in r²SCAN (PAW, 480 eV). A barrier joins r²SCAN's Fermi level to the bulk's HSE06 band edges through the electrostatic potential in that middle, with spin–orbit coupling in the valence edge. It and the interface energy are means of the cell's two interfaces. The interface energy is against the bulk semiconductor and the strained contact, whose strain energy is the learned potential's, at the chemical potentials given, which are in the middle of any range that is left free, and against the pure element for any added atoms. That with no reservoir has each cell at the potentials that favour it least, of those that the two crystals allow. A relaxation has settled once its forces are under 0.12 eV/Å and the next step promises under 0.03 eV, or once they are under 0.35 eV/Å and two steps have gained under 0.03 eV.", "check_against_measurements": {"summary": "This method failed its comparison with measurements on such contacts. Against published barriers of 12 compound contacts on Si and Ge, half of them sputtered nitrides and most with one reading, it was 0.30 eV off (root mean square). The difference between two contacts was 0.36 eV off, which is worse than the 0.26 eV of predicting none, and had the right sign in only 7 of 18 pairs that differ by 0.2 eV or more. Three of the nitrides, including the worst miss, had an amorphous layer at the interface, which the calculation lacks, but it fails without them too. SiGe and interface energies are unchecked. So these values are this method's, and aren't known to be a real contact's.", "properties": {}}, "notes": ["every interface is clean and at 0 K; the search lets the outer 3 to 4 Å of each crystal mix, which for a reactive metal can take up most or all of the contact, as that may be only 11 Å thick", "the search is short and can miss the lowest arrangement, and the barriers have no image lowering or band bending", "the k-mesh is shifted to leave out the zone's centre, so states at a band's very edge aren't sampled; a negative barrier means that the Fermi level lies in the band, and its size is rough", "VASP supplied the band edges' small steps from the k-mesh to the true extrema, and the spin–orbit shift"], "caution": "Some of these results are doubtful; see the notes after them.", "electron_barrier_eV": 0.86, "hole_barrier_eV": 0.26, "hse06_band_gap_eV": 1.12, "interface_energy_J_per_m2": 1.3, "interface_energy_with_no_reservoir_J_per_m2": 2.54, "values_are": "means over the cells", "cells_without_a_result": 0, "barrier_standard_error_eV": 0.07, "barrier_standard_error_is": "from the 0.14 eV by which such a contact's cells usually scatter", "chemical_potentials_against_the_elements_eV": {"Si": 0.0, "Hf": -1.88, "N": -1.88}, "cells": [{"contact_face": "(111)", "contact_strains_percent": [0.0, 0.0], "area_angstrom2": 115.3, "formula": "Hf65N78Si144", "electron_barrier_eV": 0.85, "hole_barrier_eV": 0.27, "interface_energy_J_per_m2": 1.41, "k_mesh": [4, 4, 1], "largest_force_eV_per_angstrom": 0.317, "relaxation_settled": true, "thickest_mixed_layer_angstrom": 0.0, "contact_atoms": 143, "contact_atoms_over_3.6_angstrom_from_the_semiconductors": 91, "structure_from_the_learned_potential": {"lattice_angstrom": [[11.539, 0.0, 0.0], [-5.77, 9.993, 0.0], [-5.126, 1.311, 39.202]], "species": ["N", "N", "N", "N", "N", "N", "N", "N", "N", "N", "N", "N", "N", "Hf", "Hf", "Hf", "Hf", "Hf", "Hf", "Hf", "Hf", "Hf", "Hf", "Hf", "Hf", "Hf", "N", "N", "N", "N", "N", "N", "N", "N", "N", "N", "N", "N", "N", "Si", "Si", "Si", "Si", "Si", "Si", "Si", "Si", "Si", "Si", "Si", "Si", "Si", "Si", "Si", "Si", "Si", "Si", "Si", "Si", "Si", "Si", "Si", "Si", "Si", "Si", "Si", "Si", "Si", "Si", "Si", "Si", "Si", "Si", "Si", "Si", "Si", "Si", "Si", "Si", "Si", "Si", "Si", "Si", "Si", "Si", "Si", "Si", "Si", "Si", "Si", "Si", "Si", "Si", "Si", "Si", "Si", "Si", "Si", "Si", "Si", "Si", "Si", "Si", "Si", "Si", "Si", "Si", "Si", "Si", "Si", "Si", "Si", "Si", "Si", "Si", "Si", "Si", "Si", "Si", "Si", "Si", "Si", "Si", "Si", "Si", "Si", "Si", "Si", "Si", "Si", "Si", "Si", "Si", "Si", "Si", "Si", "Si", "Si", "Si", "Si", "Si", "Si", "Si", "Si", "Si", "Si", "Si", "Si", "Si", "Si", "Si", "Si", "Si", "Si", "Si", "Si", "Si", "Si", "Si", "Si", "Si", "Si", "Si", "Si", "Si", "Si", "Si", "Si", "Si", "Si", "Si", "Si", "Si", "Si", "Si", "Si", "Si", "Si", "Si", "Si", "Si", "Si", "Si", "N", "N", "N", "N", "N", "N", "N", "N", "N", "N", "N", "N", "N", "Hf", "Hf", "Hf", "Hf", "Hf", "Hf", "Hf", "Hf", "Hf", "Hf", "Hf", "Hf", "Hf", "N", "N", "N", "N", "N", "N", "N", "N", "N", "N", "N", "N", "N", "Hf", "Hf", "Hf", "Hf", "Hf", "Hf", "Hf", "Hf", "Hf", "Hf", "Hf", "Hf", "Hf", "N", "N", "N", "N", "N", "N", "N", "N", "N", "N", "N", "N", "N", "Hf", "Hf", "Hf", "Hf", "Hf", "Hf", "Hf", "Hf", "Hf", "Hf", "Hf", "Hf", "Hf", "N", "N", "N", "N", "N", "N", "N", "N", "N", "N", "N", "N", "N", "Hf", "Hf", "Hf", "Hf", "Hf", "Hf", "Hf", "Hf", "Hf", "Hf", "Hf", "Hf", "Hf"], "cartesian_positions_angstrom": [[2.151, 0.785, -15.765], [-2.26, 5.417, -15.707], [-1.312, 8.526, -15.724], [7.007, 7.704, -15.706], [5.305, 1.604, -15.704], [-0.075, 3.13, -15.673], [2.997, 3.937, -15.67], [6.09, 4.655, -15.66], [8.39, 2.339, -15.636], [0.834, 6.218, -15.619], [4.845, 9.999, -15.601], [1.787, 9.308, -15.584], [3.929, 6.95, -15.564], [-3.101, 8.966, -14.425], [3.437, 2.067, -14.419], [0.007, 9.88, -14.317], [7.507, 5.916, -14.304], [0.458, 1.25, -14.292], [-0.946, 6.767, -14.282], [-1.867, 3.634, -14.274], [6.558, 2.925, -14.257], [1.176, 4.384, -14.228], [4.292, 5.126, -14.228], [5.308, 8.185, -14.224], [2.158, 7.522, -14.222], [8.897, 0.601, -14.205], [-2.721, 7.221, -13.443], [1.716, 2.6, -13.437], [3.953, 0.279, -13.378], [7.922, 4.15, -13.384], [-4.787, 9.405, -13.198], [0.366, 8.121, -13.175], [4.65, 3.264, -13.174], [5.71, 6.314, -13.155], [2.491, 5.682, -13.138], [10.353, 1.882, -13.135], [-0.701, 5.001, -13.117], [7.154, 1.241, -13.119], [3.56, 8.767, -13.109], [3.885, 0.176, -11.498], [-4.067, 9.119, -11.542], [4.049, 2.63, -11.539], [-1.556, 5.314, -11.497], [-0.398, 2.076, -11.471], [0.012, 8.607, -11.475], [7.441, 1.928, -11.44], [5.955, 5.847, -11.434], [2.135, 5.519, -11.389], [3.708, 8.81, -11.331], [1.816, 3.241, -10.808], [-3.547, 6.816, -10.794], [9.366, 3.216, -10.583], [5.909, 3.542, -10.567], [0.156, 6.511, -10.473], [5.597, 9.97, -10.474], [3.961, 6.648, -10.452], [1.78, 9.823, -10.451], [3.855, 0.036, -8.532], [1.914, 3.304, -8.37], [-3.763, 6.722, -8.364], [9.563, 3.32, -8.234], [5.814, 3.37, -8.221], [0.008, 6.633, -8.159], [11.518, 0.02, -8.16], [3.889, 6.66, -8.146], [1.867, 9.958, -8.141], [1.983, 1.094, -7.506], [-1.894, 7.874, -7.496], [5.694, 1.112, -7.481], [3.831, 4.412, -7.474], [0.0, 4.389, -7.471], [5.835, 7.771, -7.456], [7.708, 4.518, -7.453], [9.572, 1.107, -7.432], [1.936, 7.739, -7.414], [7.693, 4.442, -5.104], [5.77, 7.773, -5.104], [9.616, 1.11, -5.104], [0.0, 4.442, -5.104], [-1.923, 7.773, -5.104], [1.923, 1.11, -5.104], [3.846, 4.442, -5.104], [1.923, 7.773, -5.104], [5.77, 1.11, -5.104], [-1.923, 5.552, -4.318], [-3.846, 8.883, -4.318], [0.0, 2.221, -4.318], [1.923, 5.552, -4.318], [0.0, 8.883, -4.318], [3.846, 2.221, -4.318], [5.77, 5.552, -4.318], [3.846, 8.883, -4.318], [7.693, 2.221, -4.318], [-1.923, 5.552, -1.963], [-3.846, 8.883, -1.963], [0.0, 2.221, -1.963], [1.923, 5.552, -1.963], [0.0, 8.883, -1.963], [3.846, 2.221, -1.963], [5.77, 5.552, -1.963], [3.846, 8.883, -1.963], [7.693, 2.221, -1.963], [0.0, 6.662, -1.178], [-1.923, 9.993, -1.178], [1.923, 3.331, -1.178], [3.846, 6.662, -1.178], [1.923, 9.993, -1.178], [5.77, 3.331, -1.178], [-3.846, 6.662, -1.178], [0.0, 0.0, -1.178], [-1.923, 3.331, -1.178], [0.0, 6.662, 1.178], [-1.923, 9.993, 1.178], [1.923, 3.331, 1.178], [3.846, 6.662, 1.178], [1.923, 9.993, 1.178], [5.77, 3.331, 1.178], [-3.846, 6.662, 1.178], [5.77, 9.993, 1.178], [-1.923, 3.331, 1.178], [1.923, 7.773, 1.963], [5.77, 1.11, 1.963], [3.846, 4.442, 1.963], [5.77, 7.773, 1.963], [9.616, 1.11, 1.963], [7.693, 4.442, 1.963], [-1.923, 7.773, 1.963], [1.923, 1.11, 1.963], [0.0, 4.442, 1.963], [1.923, 7.773, 4.318], [5.77, 1.11, 4.318], [3.846, 4.442, 4.318], [5.77, 7.773, 4.318], [9.616, 1.11, 4.318], [7.693, 4.442, 4.318], [-1.923, 7.773, 4.318], [1.923, 1.11, 4.318], [0.0, 4.442, 4.318], [3.846, 8.883, 5.104], [7.693, 2.221, 5.104], [5.77, 5.552, 5.104], [-3.846, 8.883, 5.104], [0.0, 2.221, 5.104], [-1.923, 5.552, 5.104], [0.0, 8.883, 5.104], [3.846, 2.221, 5.104], [1.923, 5.552, 5.104], [3.814, 8.858, 7.416], [-3.883, 8.921, 7.433], [3.907, 2.249, 7.454], [5.789, 5.497, 7.459], [-0.056, 8.859, 7.473], [1.88, 5.552, 7.475], [-0.049, 2.29, 7.482], [7.782, 2.247, 7.496], [-1.918, 5.494, 7.507], [11.47, 0.034, 8.144], [3.853, 6.626, 8.15], [1.89, 9.973, 8.161], [-3.852, 6.692, 8.162], [1.964, 3.314, 8.223], [3.798, 0.043, 8.234], [5.849, 3.29, 8.366], [-0.04, 6.658, 8.369], [-1.904, 3.343, 8.531], [11.305, 0.051, 10.453], [3.878, 6.561, 10.456], [1.853, 9.792, 10.475], [7.575, 6.81, 10.477], [2.161, 3.323, 10.569], [3.608, 0.166, 10.584], [6.038, 3.155, 10.795], [-0.145, 6.714, 10.804], [5.622, 7.864, 11.333], [1.985, 7.582, 11.391], [4.179, 4.433, 11.438], [1.53, 1.19, 11.442], [9.367, 0.972, 11.476], [-2.255, 8.05, 11.474], [5.731, 0.686, 11.501], [0.442, 4.477, 11.54], [7.769, 4.759, 11.544], [-1.769, 3.395, 11.514], [5.513, 7.972, 13.111], [0.792, 1.098, 13.121], [0.122, 9.78, 13.12], [-2.822, 8.64, 13.137], [2.306, 7.353, 13.14], [4.463, 4.881, 13.16], [1.291, 4.274, 13.177], [9.124, 0.419, 13.177], [7.661, 5.528, 13.201], [3.696, 1.885, 13.386], [-1.643, 3.39, 13.381], [-0.751, 6.485, 13.438], [6.801, 2.643, 13.448], [-4.661, 9.259, 14.204], [3.732, 8.561, 14.226], [5.878, 6.167, 14.227], [2.724, 5.516, 14.234], [0.525, 7.842, 14.232], [1.954, 2.453, 14.263], [4.126, 0.111, 14.275], [7.298, 0.879, 14.287], [-2.549, 6.9, 14.292], [5.016, 3.127, 14.309], [10.47, 1.61, 14.316], [-0.35, 4.728, 14.423], [8.122, 3.846, 14.426], [4.124, 6.74, 15.569], [5.097, 9.778, 15.583], [-4.317, 7.476, 15.601], [1.944, 9.052, 15.622], [2.364, 0.574, 15.639], [3.218, 3.72, 15.669], [1.049, 6.04, 15.675], [-1.184, 8.297, 15.676], [0.181, 2.879, 15.706], [6.312, 4.454, 15.711], [5.472, 1.339, 15.712], [8.636, 2.078, 15.726], [-2.108, 5.201, 15.767], [-0.736, 6.503, 17.031], [7.66, 5.726, 17.023], [4.553, 4.978, 16.995], [1.469, 4.197, 17.02], [-2.97, 8.773, 16.982], [5.467, 8.011, 16.952], [2.387, 7.272, 16.976], [0.606, 1.07, 16.984], [9.068, 0.306, 16.986], [0.165, 9.558, 17.004], [-1.62, 3.391, 17.052], [6.796, 2.633, 17.043], [3.679, 1.872, 17.014], [-0.302, 4.702, 18.305], [8.129, 3.928, 18.293], [5.017, 3.163, 18.279], [1.913, 2.387, 18.279], [-2.521, 7.0, 18.286], [5.9, 6.235, 18.295], [2.796, 5.472, 18.296], [-4.729, 9.285, 18.273], [3.715, 8.522, 18.293], [0.607, 7.764, 18.283], [10.37, 1.598, 18.287], [7.272, 0.833, 18.269], [4.145, 0.068, 18.258], [-1.188, 8.279, 19.602], [-4.294, 7.514, 19.604], [4.137, 6.742, 19.609], [1.029, 5.978, 19.614], [2.376, 0.589, 19.598], [5.041, 9.805, 19.591], [1.928, 9.037, 19.596], [0.151, 2.897, 19.603], [8.577, 2.12, 19.599], [5.471, 1.353, 19.601], [-2.086, 5.209, 19.607], [6.346, 4.434, 19.611], [3.25, 3.664, 19.611], [-0.764, 6.483, 20.926], [7.691, 5.732, 20.928], [4.583, 4.941, 20.948], [1.465, 4.17, 20.931], [-2.944, 8.796, 20.908], [5.494, 8.034, 20.934], [2.35, 7.248, 20.939], [0.615, 1.102, 20.908], [9.026, 0.331, 20.908], [0.14, 9.543, 20.911], [-1.64, 3.413, 20.904], [6.801, 2.635, 20.913], [3.714, 1.856, 20.921], [4.148, 0.068, 22.249], [-4.69, 9.328, 22.214], [3.699, 8.524, 22.163], [0.547, 7.754, 22.218], [1.959, 2.378, 22.215], [10.376, 1.615, 22.149], [7.224, 0.826, 22.179], [-0.321, 4.692, 22.192], [8.116, 3.935, 22.175], [5.036, 3.131, 22.218], [-2.528, 7.025, 22.234], [5.918, 6.24, 22.202], [2.796, 5.439, 22.195]]}, "structure_relaxed_in_r2scan": {"lattice_angstrom": [[11.539, 0.0, 0.0], [-5.77, 9.993, 0.0], [-5.112, 1.303, 39.111]], "species": ["N", "N", "N", "N", "N", "N", "N", "N", "N", "N", "N", "N", "N", "Hf", "Hf", "Hf", "Hf", "Hf", "Hf", "Hf", "Hf", "Hf", "Hf", "Hf", "Hf", "Hf", "N", "N", "N", "N", "N", "N", "N", "N", "N", "N", "N", "N", "N", "Si", "Si", "Si", "Si", "Si", "Si", "Si", "Si", "Si", "Si", "Si", "Si", "Si", "Si", "Si", "Si", "Si", "Si", "Si", "Si", "Si", "Si", "Si", "Si", "Si", "Si", "Si", "Si", "Si", "Si", "Si", "Si", "Si", "Si", "Si", "Si", "Si", "Si", "Si", "Si", "Si", "Si", "Si", "Si", "Si", "Si", "Si", "Si", "Si", "Si", "Si", "Si", "Si", "Si", "Si", "Si", "Si", "Si", "Si", "Si", "Si", "Si", "Si", "Si", "Si", "Si", "Si", "Si", "Si", "Si", "Si", "Si", "Si", "Si", "Si", "Si", "Si", "Si", "Si", "Si", "Si", "Si", "Si", "Si", "Si", "Si", "Si", "Si", "Si", "Si", "Si", "Si", "Si", "Si", "Si", "Si", "Si", "Si", "Si", "Si", "Si", "Si", "Si", "Si", "Si", "Si", "Si", "Si", "Si", "Si", "Si", "Si", "Si", "Si", "Si", "Si", "Si", "Si", "Si", "Si", "Si", "Si", "Si", "Si", "Si", "Si", "Si", "Si", "Si", "Si", "Si", "Si", "Si", "Si", "Si", "Si", "Si", "Si", "Si", "Si", "Si", "Si", "Si", "Si", "N", "N", "N", "N", "N", "N", "N", "N", "N", "N", "N", "N", "N", "Hf", "Hf", "Hf", "Hf", "Hf", "Hf", "Hf", "Hf", "Hf", "Hf", "Hf", "Hf", "Hf", "N", "N", "N", "N", "N", "N", "N", "N", "N", "N", "N", "N", "N", "Hf", "Hf", "Hf", "Hf", "Hf", "Hf", "Hf", "Hf", "Hf", "Hf", "Hf", "Hf", "Hf", "N", "N", "N", "N", "N", "N", "N", "N", "N", "N", "N", "N", "N", "Hf", "Hf", "Hf", "Hf", "Hf", "Hf", "Hf", "Hf", "Hf", "Hf", "Hf", "Hf", "Hf", "N", "N", "N", "N", "N", "N", "N", "N", "N", "N", "N", "N", "N", "Hf", "Hf", "Hf", "Hf", "Hf", "Hf", "Hf", "Hf", "Hf", "Hf", "Hf", "Hf", "Hf"], "cartesian_positions_angstrom": [[2.142, 0.779, -15.713], [-2.282, 5.423, -15.668], [-1.34, 8.524, -15.683], [7.02, 7.713, -15.667], [5.298, 1.618, -15.658], [-0.092, 3.132, -15.633], [2.991, 3.931, -15.624], [6.111, 4.671, -15.619], [8.399, 2.354, -15.603], [0.805, 6.208, -15.578], [4.846, 10.017, -15.572], [1.767, 9.322, -15.554], [3.93, 6.964, -15.53], [-3.099, 8.973, -14.367], [3.422, 2.085, -14.385], [-0.017, 9.888, -14.285], [7.513, 5.922, -14.244], [0.447, 1.25, -14.249], [-0.946, 6.775, -14.254], [-1.884, 3.631, -14.235], [6.535, 2.939, -14.227], [1.17, 4.372, -14.192], [4.273, 5.137, -14.215], [5.297, 8.177, -14.198], [2.144, 7.52, -14.223], [8.872, 0.599, -14.183], [-2.713, 7.231, -13.398], [1.7, 2.588, -13.396], [3.948, 0.306, -13.377], [7.914, 4.151, -13.34], [-4.803, 9.406, -13.17], [0.368, 8.125, -13.154], [4.644, 3.274, -13.142], [5.696, 6.329, -13.132], [2.484, 5.691, -13.123], [10.332, 1.874, -13.109], [-0.695, 5.004, -13.094], [7.143, 1.241, -13.095], [3.555, 8.774, -13.102], [3.88, 0.158, -11.38], [-4.055, 9.095, -11.495], [4.022, 2.591, -11.49], [-1.585, 5.314, -11.466], [-0.38, 2.099, -11.432], [-0.012, 8.603, -11.439], [7.438, 1.934, -11.407], [5.944, 5.837, -11.4], [2.133, 5.519, -11.363], [3.7, 8.816, -11.316], [1.802, 3.233, -10.816], [-3.549, 6.799, -10.783], [9.35, 3.212, -10.572], [5.891, 3.538, -10.574], [0.146, 6.501, -10.471], [5.598, 9.974, -10.485], [3.955, 6.65, -10.444], [1.766, 9.822, -10.45], [3.85, 0.024, -8.518], [1.911, 3.306, -8.373], [-3.765, 6.706, -8.354], [9.559, 3.317, -8.224], [5.822, 3.366, -8.222], [0.006, 6.623, -8.154], [11.512, 0.022, -8.164], [3.889, 6.659, -8.133], [1.868, 9.953, -8.137], [1.975, 1.098, -7.507], [-1.9, 7.858, -7.492], [5.696, 1.11, -7.483], [3.834, 4.407, -7.478], [0.002, 4.383, -7.469], [5.836, 7.774, -7.458], [7.706, 4.511, -7.445], [9.57, 1.104, -7.432], [1.932, 7.735, -7.414], [7.693, 4.442, -5.104], [5.77, 7.773, -5.104], [9.616, 1.11, -5.104], [0.0, 4.442, -5.104], [-1.923, 7.773, -5.104], [1.923, 1.11, -5.104], [3.846, 4.442, -5.104], [1.923, 7.773, -5.104], [5.77, 1.11, -5.104], [-1.923, 5.552, -4.318], [-3.846, 8.883, -4.318], [0.0, 2.221, -4.318], [1.923, 5.552, -4.318], [0.0, 8.883, -4.318], [3.846, 2.221, -4.318], [5.77, 5.552, -4.318], [3.846, 8.883, -4.318], [7.693, 2.221, -4.318], [-1.923, 5.552, -1.963], [-3.846, 8.883, -1.963], [0.0, 2.221, -1.963], [1.923, 5.552, -1.963], [0.0, 8.883, -1.963], [3.846, 2.221, -1.963], [5.77, 5.552, -1.963], [3.846, 8.883, -1.963], [7.693, 2.221, -1.963], [0.0, 6.662, -1.178], [-1.923, 9.993, -1.178], [1.923, 3.331, -1.178], [3.846, 6.662, -1.178], [1.923, 9.993, -1.178], [5.77, 3.331, -1.178], [-3.846, 6.662, -1.178], [0.0, 0.0, -1.178], [-1.923, 3.331, -1.178], [0.0, 6.662, 1.178], [-1.923, 9.993, 1.178], [1.923, 3.331, 1.178], [3.846, 6.662, 1.178], [1.923, 9.993, 1.178], [5.77, 3.331, 1.178], [-3.846, 6.662, 1.178], [5.77, 9.993, 1.178], [-1.923, 3.331, 1.178], [1.923, 7.773, 1.963], [5.77, 1.11, 1.963], [3.846, 4.442, 1.963], [5.77, 7.773, 1.963], [9.616, 1.11, 1.963], [7.693, 4.442, 1.963], [-1.923, 7.773, 1.963], [1.923, 1.11, 1.963], [0.0, 4.442, 1.963], [1.923, 7.773, 4.318], [5.77, 1.11, 4.318], [3.846, 4.442, 4.318], [5.77, 7.773, 4.318], [9.616, 1.11, 4.318], [7.693, 4.442, 4.318], [-1.923, 7.773, 4.318], [1.923, 1.11, 4.318], [0.0, 4.442, 4.318], [3.846, 8.883, 5.104], [7.693, 2.221, 5.104], [5.77, 5.552, 5.104], [-3.846, 8.883, 5.104], [0.0, 2.221, 5.104], [-1.923, 5.552, 5.104], [0.0, 8.883, 5.104], [3.846, 2.221, 5.104], [1.923, 5.552, 5.104], [3.814, 8.859, 7.416], [-3.88, 8.922, 7.434], [3.909, 2.25, 7.448], [5.8, 5.5, 7.461], [-0.056, 8.856, 7.47], [1.881, 5.548, 7.479], [-0.043, 2.286, 7.484], [7.772, 2.245, 7.493], [-1.913, 5.504, 7.508], [11.472, 0.03, 8.142], [3.859, 6.626, 8.135], [1.887, 9.971, 8.154], [-3.845, 6.7, 8.17], [1.972, 3.307, 8.227], [3.8, 0.048, 8.227], [5.843, 3.289, 8.359], [-0.036, 6.664, 8.374], [-1.908, 3.342, 8.516], [11.303, 0.055, 10.456], [3.882, 6.565, 10.447], [1.85, 9.794, 10.471], [7.579, 6.803, 10.493], [2.152, 3.336, 10.583], [3.603, 0.173, 10.577], [6.025, 3.146, 10.792], [-0.158, 6.726, 10.819], [5.626, 7.869, 11.32], [1.99, 7.581, 11.363], [4.169, 4.438, 11.408], [1.537, 1.194, 11.415], [9.356, 0.988, 11.443], [-2.235, 8.047, 11.443], [5.727, 0.705, 11.47], [0.396, 4.483, 11.494], [7.758, 4.73, 11.504], [-1.782, 3.39, 11.386], [5.508, 7.976, 13.105], [0.782, 1.107, 13.104], [0.133, 9.77, 13.096], [-2.831, 8.648, 13.114], [2.316, 7.364, 13.128], [4.471, 4.898, 13.143], [1.307, 4.289, 13.151], [9.13, 0.418, 13.159], [7.657, 5.532, 13.175], [3.705, 1.898, 13.348], [-1.616, 3.398, 13.38], [-0.754, 6.488, 13.402], [6.822, 2.642, 13.401], [-4.651, 9.262, 14.211], [3.75, 8.569, 14.21], [5.904, 6.171, 14.212], [2.735, 5.528, 14.203], [0.511, 7.853, 14.17], [1.971, 2.463, 14.228], [4.115, 0.122, 14.248], [7.31, 0.889, 14.269], [-2.538, 6.903, 14.274], [5.047, 3.128, 14.254], [10.49, 1.621, 14.274], [-0.336, 4.738, 14.396], [8.152, 3.842, 14.383], [4.124, 6.744, 15.542], [5.083, 9.797, 15.554], [-4.307, 7.477, 15.567], [1.927, 9.056, 15.594], [2.386, 0.586, 15.606], [3.227, 3.716, 15.637], [1.056, 6.036, 15.644], [-1.171, 8.314, 15.643], [0.192, 2.896, 15.661], [6.313, 4.433, 15.675], [5.476, 1.35, 15.671], [8.624, 2.089, 15.682], [-2.104, 5.202, 15.715], [-0.736, 6.494, 16.998], [7.679, 5.734, 16.972], [4.559, 4.976, 16.949], [1.47, 4.174, 16.987], [-2.974, 8.761, 16.936], [5.478, 8.017, 16.911], [2.382, 7.277, 16.937], [0.616, 1.076, 16.928], [9.081, 0.328, 16.945], [0.166, 9.561, 16.966], [-1.614, 3.389, 17.007], [6.798, 2.638, 17.008], [3.681, 1.863, 16.97], [-0.297, 4.706, 18.271], [8.137, 3.934, 18.264], [5.021, 3.163, 18.236], [1.924, 2.386, 18.25], [-2.515, 7.004, 18.268], [5.915, 6.226, 18.257], [2.805, 5.474, 18.242], [-4.715, 9.292, 18.254], [3.708, 8.523, 18.247], [0.6, 7.769, 18.244], [10.382, 1.607, 18.268], [7.269, 0.835, 18.231], [4.142, 0.071, 18.226], [-1.181, 8.294, 19.563], [-4.295, 7.51, 19.569], [4.151, 6.739, 19.556], [1.049, 5.986, 19.559], [2.381, 0.605, 19.562], [5.036, 9.792, 19.532], [1.924, 9.044, 19.541], [0.165, 2.909, 19.551], [8.574, 2.114, 19.563], [5.477, 1.361, 19.574], [-2.072, 5.209, 19.572], [6.348, 4.418, 19.573], [3.266, 3.671, 19.553], [-0.752, 6.487, 20.868], [7.693, 5.732, 20.862], [4.591, 4.949, 20.895], [1.471, 4.174, 20.87], [-2.952, 8.793, 20.846], [5.495, 8.037, 20.874], [2.361, 7.255, 20.884], [0.607, 1.105, 20.848], [9.037, 0.326, 20.865], [0.153, 9.539, 20.87], [-1.633, 3.408, 20.842], [6.808, 2.64, 20.873], [3.71, 1.86, 20.878], [4.154, 0.057, 22.202], [-4.688, 9.324, 22.169], [3.71, 8.522, 22.109], [0.555, 7.743, 22.184], [1.962, 2.392, 22.176], [10.392, 1.633, 22.104], [7.233, 0.834, 22.127], [-0.315, 4.688, 22.153], [8.131, 3.948, 22.127], [5.046, 3.144, 22.163], [-2.52, 7.024, 22.2], [5.935, 6.25, 22.16], [2.802, 5.43, 22.149]]}}, {"contact_face": "(111)", "contact_strains_percent": [0.0, 0.0], "area_angstrom2": 115.3, "formula": "Hf65N78Si144", "electron_barrier_eV": 0.77, "hole_barrier_eV": 0.35, "interface_energy_J_per_m2": 1.41, "rough_electron_barriers_at_the_semiconductors_upper_and_lower_faces_from_the_field_in_its_middle_eV": [0.71, 0.82], "k_mesh": [4, 4, 1], "largest_force_eV_per_angstrom": 0.08, "relaxation_settled": true, "thickest_mixed_layer_angstrom": 0.0, "contact_atoms": 143, "contact_atoms_over_3.6_angstrom_from_the_semiconductors": 91, "structure_from_the_learned_potential": {"lattice_angstrom": [[11.539, 0.0, 0.0], [-5.77, 9.993, 0.0], [2.57, -0.985, 39.182]], "species": ["N", "N", "N", "N", "N", "N", "N", "N", "N", "N", "N", "N", "N", "Hf", "Hf", "Hf", "Hf", "Hf", "Hf", "Hf", "Hf", "Hf", "Hf", "Hf", "Hf", "Hf", "N", "N", "N", "N", "N", "N", "N", "N", "N", "N", "N", "N", "N", "Si", "Si", "Si", "Si", "Si", "Si", "Si", "Si", "Si", "Si", "Si", "Si", "Si", "Si", "Si", "Si", "Si", "Si", "Si", "Si", "Si", "Si", "Si", "Si", "Si", "Si", "Si", "Si", "Si", "Si", "Si", "Si", "Si", "Si", "Si", "Si", "Si", "Si", "Si", "Si", "Si", "Si", "Si", "Si", "Si", "Si", "Si", "Si", "Si", "Si", "Si", "Si", "Si", "Si", "Si", "Si", "Si", "Si", "Si", "Si", "Si", "Si", "Si", "Si", "Si", "Si", "Si", "Si", "Si", "Si", "Si", "Si", "Si", "Si", "Si", "Si", "Si", "Si", "Si", "Si", "Si", "Si", "Si", "Si", "Si", "Si", "Si", "Si", "Si", "Si", "Si", "Si", "Si", "Si", "Si", "Si", "Si", "Si", "Si", "Si", "Si", "Si", "Si", "Si", "Si", "Si", "Si", "Si", "Si", "Si", "Si", "Si", "Si", "Si", "Si", "Si", "Si", "Si", "Si", "Si", "Si", "Si", "Si", "Si", "Si", "Si", "Si", "Si", "Si", "Si", "Si", "Si", "Si", "Si", "Si", "Si", "Si", "Si", "Si", "Si", "Si", "Si", "Si", "Si", "N", "N", "N", "N", "N", "N", "N", "N", "N", "N", "N", "N", "N", "Hf", "Hf", "Hf", "Hf", "Hf", "Hf", "Hf", "Hf", "Hf", "Hf", "Hf", "Hf", "Hf", "N", "N", "N", "N", "N", "N", "N", "N", "N", "N", "N", "N", "N", "Hf", "Hf", "Hf", "Hf", "Hf", "Hf", "Hf", "Hf", "Hf", "Hf", "Hf", "Hf", "Hf", "N", "N", "N", "N", "N", "N", "N", "N", "N", "N", "N", "N", "N", "Hf", "Hf", "Hf", "Hf", "Hf", "Hf", "Hf", "Hf", "Hf", "Hf", "Hf", "Hf", "Hf", "N", "N", "N", "N", "N", "N", "N", "N", "N", "N", "N", "N", "N", "Hf", "Hf", "Hf", "Hf", "Hf", "Hf", "Hf", "Hf", "Hf", "Hf", "Hf", "Hf", "Hf"], "cartesian_positions_angstrom": [[5.561, 4.931, -15.736], [7.773, 2.594, -15.709], [3.347, 7.294, -15.701], [2.448, 4.119, -15.697], [0.219, 6.434, -15.688], [-2.871, 5.696, -15.667], [1.108, 9.52, -15.656], [4.664, 1.779, -15.656], [-0.573, 3.369, -15.647], [10.011, 0.306, -15.614], [6.444, 8.006, -15.591], [-2.005, 8.702, -15.567], [1.6, 1.06, -15.542], [4.25, 3.668, -14.356], [7.341, 4.373, -14.343], [2.06, 5.993, -14.344], [6.413, 1.32, -14.312], [9.577, 2.139, -14.301], [5.058, 6.748, -14.288], [-1.039, 5.104, -14.272], [-0.228, 8.137, -14.223], [2.819, 9.099, -14.213], [-5.543, 9.81, -14.21], [-3.371, 7.392, -14.206], [3.372, 0.485, -14.206], [1.219, 2.887, -14.209], [3.801, 5.416, -13.434], [9.095, 3.901, -13.423], [1.577, 7.741, -13.379], [5.992, 3.126, -13.341], [6.735, 6.089, -13.172], [3.042, 2.316, -13.164], [8.175, 1.049, -13.152], [4.572, 8.562, -13.143], [-0.168, 1.675, -13.14], [0.839, 4.754, -13.124], [-1.642, 6.762, -13.117], [-0.532, 9.903, -13.112], [-3.778, 9.202, -13.106], [6.092, 5.638, -11.52], [7.94, 1.865, -11.514], [5.906, 3.235, -11.372], [1.53, 5.356, -11.506], [3.618, 2.37, -11.464], [-1.838, 5.981, -11.46], [-0.095, 9.28, -11.439], [4.031, 8.582, -11.425], [-0.137, 2.066, -11.394], [-3.824, 9.053, -11.331], [-1.944, 3.483, -10.794], [3.835, 6.34, -10.781], [0.041, 6.946, -10.582], [2.059, 9.788, -10.56], [1.727, 3.281, -10.477], [-3.771, 6.835, -10.47], [3.79, 0.217, -10.457], [5.715, 9.917, -10.452], [5.802, 3.319, -8.536], [9.604, 3.358, -8.363], [3.861, 6.575, -8.359], [0.025, 6.72, -8.235], [1.941, 9.938, -8.218], [1.894, 3.348, -8.161], [-3.809, 6.683, -8.156], [5.753, 9.967, -8.143], [3.85, 0.071, -8.145], [7.659, 4.409, -7.508], [3.92, 4.379, -7.5], [5.815, 1.179, -7.486], [9.602, 1.142, -7.472], [-0.041, 4.475, -7.47], [5.743, 7.726, -7.456], [1.986, 7.727, -7.448], [-1.894, 7.819, -7.43], [1.896, 1.124, -7.416], [7.693, 4.442, -5.104], [5.77, 7.773, -5.104], [9.616, 1.11, -5.104], [0.0, 4.442, -5.104], [-1.923, 7.773, -5.104], [1.923, 1.11, -5.104], [3.846, 4.442, -5.104], [1.923, 7.773, -5.104], [5.77, 1.11, -5.104], [-1.923, 5.552, -4.318], [-3.846, 8.883, -4.318], [0.0, 2.221, -4.318], [1.923, 5.552, -4.318], [0.0, 8.883, -4.318], [3.846, 2.221, -4.318], [5.77, 5.552, -4.318], [3.846, 8.883, -4.318], [7.693, 2.221, -4.318], [-1.923, 5.552, -1.963], [-3.846, 8.883, -1.963], [0.0, 2.221, -1.963], [1.923, 5.552, -1.963], [0.0, 8.883, -1.963], [3.846, 2.221, -1.963], [5.77, 5.552, -1.963], [3.846, 8.883, -1.963], [7.693, 2.221, -1.963], [0.0, 6.662, -1.178], [-1.923, 9.993, -1.178], [1.923, 3.331, -1.178], [3.846, 6.662, -1.178], [1.923, 9.993, -1.178], [5.77, 3.331, -1.178], [-3.846, 6.662, -1.178], [0.0, 0.0, -1.178], [-1.923, 3.331, -1.178], [0.0, 6.662, 1.178], [-1.923, 9.993, 1.178], [1.923, 3.331, 1.178], [3.846, 6.662, 1.178], [1.923, 9.993, 1.178], [5.77, 3.331, 1.178], [-3.846, 6.662, 1.178], [5.77, 9.993, 1.178], [-1.923, 3.331, 1.178], [1.923, 7.773, 1.963], [5.77, 1.11, 1.963], [3.846, 4.442, 1.963], [5.77, 7.773, 1.963], [9.616, 1.11, 1.963], [7.693, 4.442, 1.963], [-1.923, 7.773, 1.963], [1.923, 1.11, 1.963], [0.0, 4.442, 1.963], [1.923, 7.773, 4.318], [5.77, 1.11, 4.318], [3.846, 4.442, 4.318], [5.77, 7.773, 4.318], [9.616, 1.11, 4.318], [7.693, 4.442, 4.318], [-1.923, 7.773, 4.318], [1.923, 1.11, 4.318], [0.0, 4.442, 4.318], [3.846, 8.883, 5.104], [7.693, 2.221, 5.104], [5.77, 5.552, 5.104], [-3.846, 8.883, 5.104], [0.0, 2.221, 5.104], [-1.923, 5.552, 5.104], [0.0, 8.883, 5.104], [3.846, 2.221, 5.104], [1.923, 5.552, 5.104], [3.812, 8.86, 7.418], [-3.88, 8.925, 7.432], [3.909, 2.247, 7.449], [5.789, 5.5, 7.457], [-0.058, 8.858, 7.471], [1.881, 5.548, 7.473], [-0.047, 2.287, 7.484], [7.779, 2.247, 7.498], [-1.92, 5.497, 7.506], [11.47, 0.032, 8.146], [3.852, 6.628, 8.147], [-3.853, 6.698, 8.157], [1.885, 9.971, 8.164], [1.969, 3.31, 8.219], [3.8, 0.045, 8.236], [5.846, 3.292, 8.358], [-0.038, 6.656, 8.362], [-1.905, 3.344, 8.532], [11.312, 0.046, 10.458], [3.873, 6.564, 10.457], [7.575, 6.797, 10.473], [1.855, 9.79, 10.483], [2.157, 3.328, 10.562], [3.609, 0.162, 10.583], [6.034, 3.149, 10.777], [-0.153, 6.704, 10.79], [5.626, 7.862, 11.335], [1.974, 7.566, 11.397], [4.189, 4.435, 11.426], [1.52, 1.21, 11.442], [-2.259, 8.043, 11.462], [9.363, 0.971, 11.472], [5.728, 0.662, 11.512], [0.424, 4.465, 11.518], [-1.779, 3.386, 11.445], [7.772, 4.748, 11.527], [5.516, 7.977, 13.111], [0.763, 1.143, 13.119], [-2.84, 8.605, 13.12], [0.138, 9.749, 13.129], [2.298, 7.335, 13.143], [4.478, 4.892, 13.146], [1.246, 4.255, 13.159], [9.119, 0.443, 13.174], [7.698, 5.53, 13.18], [-1.647, 3.4, 13.348], [3.692, 1.888, 13.384], [-0.768, 6.476, 13.43], [6.817, 2.649, 13.442], [1.945, 9.143, 14.216], [5.101, 9.81, 14.216], [-4.251, 7.424, 14.21], [4.108, 6.753, 14.214], [3.132, 3.646, 14.212], [2.445, 0.526, 14.23], [-1.102, 8.3, 14.273], [6.288, 4.406, 14.291], [1.001, 6.016, 14.306], [0.132, 2.864, 14.327], [5.443, 1.433, 14.351], [-2.052, 5.2, 14.355], [8.548, 2.162, 14.371], [3.717, 8.557, 15.549], [-4.702, 9.257, 15.574], [5.895, 6.236, 15.594], [2.806, 5.471, 15.615], [0.63, 7.83, 15.652], [10.397, 1.576, 15.664], [1.918, 2.364, 15.66], [-2.533, 7.005, 15.671], [4.146, 0.055, 15.693], [7.263, 0.826, 15.705], [4.966, 3.194, 15.706], [-0.297, 4.674, 15.714], [8.116, 3.929, 15.743], [6.797, 2.64, 17.045], [-1.62, 3.39, 17.038], [7.662, 5.721, 17.002], [5.466, 8.022, 16.943], [9.062, 0.312, 16.984], [1.475, 4.192, 17.0], [-0.742, 6.496, 17.014], [-2.977, 8.774, 16.985], [0.607, 1.071, 16.985], [4.56, 4.979, 16.979], [2.388, 7.283, 16.961], [0.16, 9.562, 17.012], [3.675, 1.878, 17.014], [5.459, 1.356, 18.29], [8.577, 2.106, 18.285], [6.341, 4.437, 18.272], [4.144, 6.758, 18.268], [1.93, 9.049, 18.275], [0.168, 2.881, 18.27], [-2.081, 5.209, 18.265], [-4.302, 7.518, 18.27], [5.049, 9.804, 18.28], [3.257, 3.671, 18.268], [1.044, 5.989, 18.259], [-1.192, 8.288, 18.275], [2.378, 0.58, 18.286], [8.133, 3.924, 19.596], [-0.297, 4.694, 19.592], [-2.518, 7.003, 19.6], [-4.731, 9.305, 19.598], [10.359, 1.609, 19.597], [2.805, 5.467, 19.579], [0.588, 7.763, 19.597], [4.143, 0.072, 19.614], [1.922, 2.381, 19.6], [5.911, 6.239, 19.581], [3.7, 8.535, 19.584], [7.244, 0.841, 19.606], [5.022, 3.157, 19.598], [6.787, 2.635, 20.912], [-1.627, 3.416, 20.919], [7.681, 5.734, 20.908], [5.48, 8.023, 20.913], [9.021, 0.308, 20.923], [1.486, 4.193, 20.906], [-0.746, 6.499, 20.908], [-2.946, 8.794, 20.915], [0.615, 1.1, 20.923], [4.575, 4.965, 20.898], [2.361, 7.248, 20.9], [0.146, 9.539, 20.916], [3.706, 1.869, 20.918], [-2.084, 5.23, 22.183], [1.007, 5.979, 22.2], [-1.191, 8.281, 22.247], [2.404, 0.587, 22.228], [0.158, 2.904, 22.172], [4.13, 6.763, 22.174], [1.899, 9.015, 22.21], [5.471, 1.316, 22.214], [3.26, 3.659, 22.178], [-4.278, 7.545, 22.205], [5.041, 9.826, 22.187], [8.568, 2.112, 22.158], [6.354, 4.442, 22.147]]}, "structure_relaxed_in_r2scan": {"lattice_angstrom": [[11.539, 0.0, 0.0], [-5.77, 9.993, 0.0], [2.568, -0.949, 39.075]], "species": ["N", "N", "N", "N", "N", "N", "N", "N", "N", "N", "N", "N", "N", "Hf", "Hf", "Hf", "Hf", "Hf", "Hf", "Hf", "Hf", "Hf", "Hf", "Hf", "Hf", "Hf", "N", "N", "N", "N", "N", "N", "N", "N", "N", "N", "N", "N", "N", "Si", "Si", "Si", "Si", "Si", "Si", "Si", "Si", "Si", "Si", "Si", "Si", "Si", "Si", "Si", "Si", "Si", "Si", "Si", "Si", "Si", "Si", "Si", "Si", "Si", "Si", "Si", "Si", "Si", "Si", "Si", "Si", "Si", "Si", "Si", "Si", "Si", "Si", "Si", "Si", "Si", "Si", "Si", "Si", "Si", "Si", "Si", "Si", "Si", "Si", "Si", "Si", "Si", "Si", "Si", "Si", "Si", "Si", "Si", "Si", "Si", "Si", "Si", "Si", "Si", "Si", "Si", "Si", "Si", "Si", "Si", "Si", "Si", "Si", "Si", "Si", "Si", "Si", "Si", "Si", "Si", "Si", "Si", "Si", "Si", "Si", "Si", "Si", "Si", "Si", "Si", "Si", "Si", "Si", "Si", "Si", "Si", "Si", "Si", "Si", "Si", "Si", "Si", "Si", "Si", "Si", "Si", "Si", "Si", "Si", "Si", "Si", "Si", "Si", "Si", "Si", "Si", "Si", "Si", "Si", "Si", "Si", "Si", "Si", "Si", "Si", "Si", "Si", "Si", "Si", "Si", "Si", "Si", "Si", "Si", "Si", "Si", "Si", "Si", "Si", "Si", "Si", "Si", "Si", "N", "N", "N", "N", "N", "N", "N", "N", "N", "N", "N", "N", "N", "Hf", "Hf", "Hf", "Hf", "Hf", "Hf", "Hf", "Hf", "Hf", "Hf", "Hf", "Hf", "Hf", "N", "N", "N", "N", "N", "N", "N", "N", "N", "N", "N", "N", "N", "Hf", "Hf", "Hf", "Hf", "Hf", "Hf", "Hf", "Hf", "Hf", "Hf", "Hf", "Hf", "Hf", "N", "N", "N", "N", "N", "N", "N", "N", "N", "N", "N", "N", "N", "Hf", "Hf", "Hf", "Hf", "Hf", "Hf", "Hf", "Hf", "Hf", "Hf", "Hf", "Hf", "Hf", "N", "N", "N", "N", "N", "N", "N", "N", "N", "N", "N", "N", "N", "Hf", "Hf", "Hf", "Hf", "Hf", "Hf", "Hf", "Hf", "Hf", "Hf", "Hf", "Hf", "Hf"], "cartesian_positions_angstrom": [[5.574, 4.908, -15.693], [7.783, 2.586, -15.664], [3.367, 7.26, -15.66], [2.469, 4.114, -15.651], [0.225, 6.415, -15.638], [-2.881, 5.675, -15.633], [1.126, 9.514, -15.615], [4.693, 1.796, -15.611], [-0.585, 3.36, -15.604], [9.993, 0.289, -15.576], [6.444, 7.962, -15.563], [-1.99, 8.675, -15.534], [1.598, 1.054, -15.503], [4.269, 3.659, -14.297], [7.369, 4.36, -14.298], [2.082, 5.98, -14.312], [6.41, 1.301, -14.271], [9.593, 2.133, -14.264], [5.066, 6.748, -14.222], [-1.011, 5.084, -14.235], [-0.205, 8.123, -14.188], [2.826, 9.091, -14.159], [-5.517, 9.808, -14.214], [-3.345, 7.388, -14.17], [3.372, 0.475, -14.216], [1.242, 2.858, -14.178], [3.812, 5.41, -13.398], [9.112, 3.892, -13.384], [1.587, 7.72, -13.347], [6.012, 3.112, -13.326], [6.748, 6.083, -13.149], [3.044, 2.302, -13.142], [8.186, 1.032, -13.127], [4.584, 8.564, -13.12], [-0.16, 1.663, -13.124], [0.848, 4.739, -13.098], [-1.63, 6.746, -13.088], [-0.538, 9.889, -13.088], [-3.776, 9.188, -13.093], [6.062, 5.604, -11.484], [7.934, 1.902, -11.482], [5.896, 3.218, -11.326], [1.539, 5.35, -11.455], [3.63, 2.36, -11.427], [-1.86, 5.954, -11.411], [-0.09, 9.278, -11.396], [4.042, 8.58, -11.384], [-0.143, 2.062, -11.368], [-3.828, 9.044, -11.312], [-1.935, 3.49, -10.788], [3.821, 6.341, -10.768], [0.034, 6.946, -10.585], [2.07, 9.799, -10.568], [1.727, 3.264, -10.463], [-3.8, 6.826, -10.466], [3.784, 0.205, -10.441], [5.719, 9.921, -10.435], [5.79, 3.321, -8.537], [9.602, 3.364, -8.356], [3.847, 6.573, -8.345], [0.024, 6.722, -8.232], [1.931, 9.935, -8.216], [1.89, 3.344, -8.148], [-3.812, 6.676, -8.149], [5.748, 9.963, -8.124], [3.846, 0.066, -8.129], [7.654, 4.405, -7.503], [3.911, 4.382, -7.492], [5.808, 1.179, -7.485], [9.592, 1.143, -7.475], [-0.044, 4.474, -7.468], [5.741, 7.719, -7.455], [1.979, 7.729, -7.444], [-1.899, 7.815, -7.431], [1.892, 1.121, -7.412], [7.693, 4.442, -5.104], [5.77, 7.773, -5.104], [9.616, 1.11, -5.104], [0.0, 4.442, -5.104], [-1.923, 7.773, -5.104], [1.923, 1.11, -5.104], [3.846, 4.442, -5.104], [1.923, 7.773, -5.104], [5.77, 1.11, -5.104], [-1.923, 5.552, -4.318], [-3.846, 8.883, -4.318], [0.0, 2.221, -4.318], [1.923, 5.552, -4.318], [0.0, 8.883, -4.318], [3.846, 2.221, -4.318], [5.77, 5.552, -4.318], [3.846, 8.883, -4.318], [7.693, 2.221, -4.318], [-1.923, 5.552, -1.963], [-3.846, 8.883, -1.963], [0.0, 2.221, -1.963], [1.923, 5.552, -1.963], [0.0, 8.883, -1.963], [3.846, 2.221, -1.963], [5.77, 5.552, -1.963], [3.846, 8.883, -1.963], [7.693, 2.221, -1.963], [0.0, 6.662, -1.178], [-1.923, 9.993, -1.178], [1.923, 3.331, -1.178], [3.846, 6.662, -1.178], [1.923, 9.993, -1.178], [5.77, 3.331, -1.178], [-3.846, 6.662, -1.178], [0.0, 0.0, -1.178], [-1.923, 3.331, -1.178], [0.0, 6.662, 1.178], [-1.923, 9.993, 1.178], [1.923, 3.331, 1.178], [3.846, 6.662, 1.178], [1.923, 9.993, 1.178], [5.77, 3.331, 1.178], [-3.846, 6.662, 1.178], [5.77, 9.993, 1.178], [-1.923, 3.331, 1.178], [1.923, 7.773, 1.963], [5.77, 1.11, 1.963], [3.846, 4.442, 1.963], [5.77, 7.773, 1.963], [9.616, 1.11, 1.963], [7.693, 4.442, 1.963], [-1.923, 7.773, 1.963], [1.923, 1.11, 1.963], [0.0, 4.442, 1.963], [1.923, 7.773, 4.318], [5.77, 1.11, 4.318], [3.846, 4.442, 4.318], [5.77, 7.773, 4.318], [9.616, 1.11, 4.318], [7.693, 4.442, 4.318], [-1.923, 7.773, 4.318], [1.923, 1.11, 4.318], [0.0, 4.442, 4.318], [3.846, 8.883, 5.104], [7.693, 2.221, 5.104], [5.77, 5.552, 5.104], [-3.846, 8.883, 5.104], [0.0, 2.221, 5.104], [-1.923, 5.552, 5.104], [0.0, 8.883, 5.104], [3.846, 2.221, 5.104], [1.923, 5.552, 5.104], [3.817, 8.855, 7.412], [-3.869, 8.922, 7.431], [3.909, 2.245, 7.446], [5.797, 5.493, 7.455], [-0.055, 8.854, 7.47], [1.883, 5.546, 7.475], [-0.023, 2.272, 7.484], [7.758, 2.233, 7.496], [-1.912, 5.52, 7.505], [11.479, 0.018, 8.134], [3.86, 6.624, 8.131], [-3.853, 6.698, 8.154], [1.89, 9.96, 8.154], [1.979, 3.31, 8.226], [3.805, 0.048, 8.234], [5.839, 3.285, 8.357], [-0.032, 6.662, 8.372], [-1.902, 3.341, 8.477], [11.33, 0.037, 10.445], [3.873, 6.575, 10.442], [7.563, 6.775, 10.47], [1.872, 9.779, 10.469], [2.151, 3.36, 10.578], [3.608, 0.167, 10.584], [6.02, 3.131, 10.78], [-0.165, 6.719, 10.809], [5.631, 7.859, 11.314], [1.976, 7.561, 11.372], [4.191, 4.451, 11.39], [1.531, 1.226, 11.394], [-2.258, 8.027, 11.414], [9.38, 0.982, 11.415], [5.74, 0.671, 11.458], [0.361, 4.468, 11.476], [-1.802, 3.37, 11.037], [7.773, 4.706, 11.478], [5.524, 7.976, 13.094], [0.766, 1.135, 13.084], [-2.833, 8.617, 13.085], [0.152, 9.76, 13.096], [2.317, 7.347, 13.126], [4.471, 4.909, 13.122], [1.249, 4.26, 13.124], [9.136, 0.46, 13.131], [7.708, 5.53, 13.137], [-1.62, 3.418, 13.38], [3.697, 1.889, 13.341], [-0.751, 6.49, 13.384], [6.816, 2.665, 13.394], [1.946, 9.153, 14.194], [5.087, 9.792, 14.193], [-4.248, 7.438, 14.188], [4.101, 6.764, 14.216], [3.141, 3.644, 14.178], [2.452, 0.522, 14.174], [-1.091, 8.302, 14.245], [6.282, 4.416, 14.24], [1.009, 6.035, 14.269], [0.124, 2.863, 14.246], [5.442, 1.45, 14.307], [-2.039, 5.201, 14.278], [8.558, 2.189, 14.281], [3.728, 8.577, 15.512], [-4.687, 9.284, 15.535], [5.914, 6.229, 15.547], [2.793, 5.461, 15.566], [0.622, 7.829, 15.601], [10.398, 1.606, 15.636], [1.908, 2.39, 15.619], [-2.526, 6.998, 15.629], [4.158, 0.07, 15.641], [7.285, 0.859, 15.66], [4.99, 3.201, 15.65], [-0.288, 4.687, 15.683], [8.143, 3.946, 15.7], [6.801, 2.65, 16.989], [-1.61, 3.417, 16.997], [7.659, 5.734, 16.947], [5.478, 8.028, 16.881], [9.079, 0.309, 16.916], [1.499, 4.226, 16.951], [-0.726, 6.534, 16.969], [-2.964, 8.796, 16.93], [0.633, 1.082, 16.934], [4.562, 4.994, 16.917], [2.396, 7.303, 16.889], [0.173, 9.572, 16.95], [3.692, 1.894, 16.968], [5.466, 1.362, 18.253], [8.585, 2.118, 18.209], [6.357, 4.452, 18.224], [4.148, 6.771, 18.243], [1.922, 9.077, 18.245], [0.176, 2.89, 18.197], [-2.068, 5.232, 18.207], [-4.287, 7.532, 18.229], [5.044, 9.829, 18.231], [3.258, 3.682, 18.232], [1.052, 6.008, 18.226], [-1.18, 8.311, 18.238], [2.386, 0.594, 18.243], [8.159, 3.942, 19.542], [-0.291, 4.688, 19.541], [-2.498, 7.004, 19.544], [-4.732, 9.323, 19.522], [10.351, 1.652, 19.544], [2.812, 5.471, 19.531], [0.598, 7.763, 19.557], [4.143, 0.084, 19.545], [1.908, 2.395, 19.537], [5.928, 6.247, 19.531], [3.708, 8.559, 19.536], [7.266, 0.889, 19.546], [5.039, 3.184, 19.529], [6.785, 2.65, 20.858], [-1.629, 3.444, 20.878], [7.687, 5.76, 20.859], [5.488, 8.046, 20.846], [9.028, 0.313, 20.853], [1.503, 4.216, 20.848], [-0.74, 6.514, 20.861], [-2.954, 8.806, 20.845], [0.62, 1.102, 20.859], [4.583, 4.982, 20.836], [2.376, 7.26, 20.83], [0.162, 9.561, 20.826], [3.717, 1.893, 20.838], [-2.085, 5.244, 22.122], [1.019, 6.002, 22.148], [-1.186, 8.321, 22.197], [2.424, 0.608, 22.183], [0.163, 2.926, 22.098], [4.13, 6.778, 22.112], [1.905, 9.038, 22.154], [5.475, 1.312, 22.178], [3.274, 3.675, 22.125], [-4.286, 7.574, 22.15], [5.048, 9.848, 22.131], [8.582, 2.111, 22.092], [6.364, 4.442, 22.076]]}}, {"contact_face": "(100)", "contact_strains_percent": [4.1, 0.2], "area_angstrom2": 64.1, "formula": "Hf36N36Si80", "electron_barrier_eV": 0.84, "hole_barrier_eV": 0.27, "interface_energy_J_per_m2": 1.32, "k_mesh": [4, 4, 1], "largest_force_eV_per_angstrom": 0.06, "relaxation_settled": true, "thickest_mixed_layer_angstrom": 0.0, "contact_atoms": 72, "contact_atoms_over_3.6_angstrom_from_the_semiconductors": 48, "structure_from_the_learned_potential": {"lattice_angstrom": [[0.0, 6.662, 0.0], [-9.616, -3.331, 0.0], [-2.894, -2.906, 39.641]], "species": ["N", "N", "N", "N", "N", "Hf", "Hf", "Hf", "Hf", "Hf", "Hf", "N", "N", "N", "N", "N", "N", "N", "Hf", "Hf", "Hf", "Hf", "Hf", "Hf", "Si", "Si", "Si", "Si", "Si", "Si", "Si", "Si", "Si", "Si", "Si", "Si", "Si", "Si", "Si", "Si", "Si", "Si", "Si", "Si", "Si", "Si", "Si", "Si", "Si", "Si", "Si", "Si", "Si", "Si", "Si", "Si", "Si", "Si", "Si", "Si", "Si", "Si", "Si", "Si", "Si", "Si", "Si", "Si", "Si", "Si", "Si", "Si", "Si", "Si", "Si", "Si", "Si", "Si", "Si", "Si", "Si", "Si", "Si", "Si", "Si", "Si", "Si", "Si", "Si", "Si", "Si", "Si", "Si", "Si", "Si", "Si", "Si", "Si", "Si", "Si", "Si", "Si", "Si", "Si", "Hf", "Hf", "Hf", "Hf", "Hf", "Hf", "N", "N", "N", "N", "N", "N", "N", "Hf", "Hf", "Hf", "Hf", "Hf", "Hf", "N", "N", "N", "N", "N", "N", "N", "N", "N", "N", "N", "Hf", "Hf", "Hf", "Hf", "Hf", "Hf", "N", "N", "N", "N", "N", "N", "Hf", "Hf", "Hf", "Hf", "Hf", "Hf"], "cartesian_positions_angstrom": [[-9.618, -1.04, -16.419], [-3.211, 2.291, -16.4], [-6.408, -1.04, -16.398], [-3.198, -1.038, -16.333], [-6.422, 2.293, -16.335], [-4.813, 0.626, -16.452], [-4.811, 3.957, -16.456], [-1.601, 3.967, -16.45], [-8.025, 0.637, -16.448], [-1.6, 0.616, -16.446], [-8.024, -2.714, -16.448], [-9.618, 2.293, -16.292], [-1.609, 3.902, -14.289], [-8.009, 0.571, -14.287], [-4.811, 0.629, -14.283], [-4.808, 3.957, -14.286], [-1.608, 0.675, -14.268], [-8.011, -2.657, -14.27], [-6.408, -1.036, -14.164], [-9.62, -1.035, -14.168], [-3.214, 2.295, -14.165], [-3.195, -1.035, -14.098], [-6.427, 2.298, -14.1], [-9.62, 2.305, -13.997], [-1.91, 5.547, -11.479], [-7.689, 2.217, -11.476], [-5.786, -1.07, -11.446], [-3.81, 2.263, -11.442], [-9.606, -1.034, -11.408], [-9.608, -3.274, -10.668], [-3.832, 0.038, -10.647], [-5.766, 3.368, -10.645], [-1.916, 3.365, -10.564], [-7.679, 0.033, -10.566], [-9.61, 3.322, -8.285], [-3.83, -0.007, -8.276], [-5.775, 3.326, -8.274], [-1.922, 3.336, -8.225], [-7.682, 0.007, -8.226], [-1.913, 1.103, -7.468], [-7.693, -2.225, -7.468], [-3.853, 4.44, -7.463], [-5.751, 1.11, -7.463], [-9.61, 1.114, -7.453], [-7.693, -2.221, -5.104], [-3.846, 4.442, -5.104], [-5.77, 1.11, -5.104], [0.0, 4.442, -5.104], [-1.923, 1.11, -5.104], [-5.77, -1.11, -4.318], [-1.923, 5.552, -4.318], [-3.846, 2.221, -4.318], [-7.693, 2.221, -4.318], [0.0, 2.221, -4.318], [-5.77, -1.11, -1.963], [-1.923, 5.552, -1.963], [-3.846, 2.221, -1.963], [-7.693, 2.221, -1.963], [0.0, 2.221, -1.963], [-3.846, 0.0, -1.178], [0.0, 6.662, -1.178], [-1.923, 3.331, -1.178], [-5.77, 3.331, -1.178], [-7.693, 0.0, -1.178], [-3.846, 0.0, 1.178], [0.0, 6.662, 1.178], [-1.923, 3.331, 1.178], [-5.77, 3.331, 1.178], [-7.693, 0.0, 1.178], [-1.923, 1.11, 1.963], [-7.693, -2.221, 1.963], [0.0, 4.442, 1.963], [-3.846, 4.442, 1.963], [-5.77, 1.11, 1.963], [-1.923, 1.11, 4.318], [-7.693, -2.221, 4.318], [0.0, 4.442, 4.318], [-3.846, 4.442, 4.318], [-5.77, 1.11, 4.318], [0.0, 2.221, 5.104], [-5.77, -1.11, 5.104], [-7.693, 2.221, 5.104], [-1.923, 5.552, 5.104], [-3.846, 2.221, 5.104], [-7.699, 2.213, 7.454], [-3.84, 2.218, 7.462], [-1.941, 5.55, 7.462], [-9.618, -1.107, 7.467], [-5.781, -1.108, 7.466], [-5.772, 3.323, 8.224], [-0.01, 6.655, 8.224], [-3.864, 0.003, 8.272], [-1.92, 3.334, 8.272], [-7.699, 0.005, 8.283], [-5.777, 3.296, 10.563], [-0.015, 6.631, 10.564], [-3.861, -0.039, 10.642], [-1.931, 3.296, 10.643], [-7.706, -0.059, 10.666], [-7.703, -2.298, 11.413], [-1.909, 1.072, 11.447], [-3.887, 4.4, 11.448], [-5.784, 1.112, 11.474], [-0.01, 4.448, 11.475], [-7.707, 1.032, 14.004], [-4.514, 1.042, 14.098], [-1.278, 4.375, 14.104], [-1.302, 1.046, 14.168], [-7.704, -2.291, 14.173], [-4.49, 4.375, 14.17], [-9.308, -0.665, 14.268], [-6.094, -0.664, 14.266], [-2.892, -0.62, 14.281], [-2.894, 2.712, 14.285], [-6.093, 2.767, 14.288], [-9.309, 2.768, 14.286], [-7.702, 1.047, 16.296], [-9.301, -0.609, 16.45], [-6.107, -0.608, 16.448], [-9.3, 2.703, 16.451], [-6.107, 2.703, 16.453], [-2.896, -0.618, 16.455], [-2.896, 2.712, 16.459], [-1.282, 4.38, 16.339], [-4.505, 1.048, 16.337], [-4.492, 4.381, 16.403], [-1.295, 1.049, 16.402], [-7.701, -2.282, 16.422], [-9.304, -0.617, 18.72], [-2.894, 2.716, 18.73], [-6.1, 2.718, 18.723], [-9.304, 2.718, 18.714], [-2.894, -0.615, 18.712], [-6.099, -0.617, 18.71], [-1.296, 1.053, 18.699], [-4.502, 1.052, 18.689], [-7.704, 1.049, 18.686], [-1.289, 4.379, 18.69], [-4.495, 4.38, 18.7], [-7.704, -2.28, 18.702], [-1.293, 4.386, 20.924], [-4.498, 4.386, 20.933], [-7.703, -2.279, 20.931], [-1.292, 1.05, 20.93], [-4.497, 1.05, 20.921], [-7.703, 1.052, 20.914], [-2.897, 2.719, 20.958], [-6.098, 2.716, 20.956], [-9.304, 2.714, 20.946], [-2.897, -0.614, 20.942], [-6.105, -0.612, 20.944], [-9.312, -0.611, 20.954]]}, "structure_relaxed_in_r2scan": {"lattice_angstrom": [[0.0, 6.662, 0.0], [-9.616, -3.331, 0.0], [-2.893, -2.904, 39.564]], "species": ["N", "N", "N", "N", "N", "Hf", "Hf", "Hf", "Hf", "Hf", "Hf", "N", "N", "N", "N", "N", "N", "N", "Hf", "Hf", "Hf", "Hf", "Hf", "Hf", "Si", "Si", "Si", "Si", "Si", "Si", "Si", "Si", "Si", "Si", "Si", "Si", "Si", "Si", "Si", "Si", "Si", "Si", "Si", "Si", "Si", "Si", "Si", "Si", "Si", "Si", "Si", "Si", "Si", "Si", "Si", "Si", "Si", "Si", "Si", "Si", "Si", "Si", "Si", "Si", "Si", "Si", "Si", "Si", "Si", "Si", "Si", "Si", "Si", "Si", "Si", "Si", "Si", "Si", "Si", "Si", "Si", "Si", "Si", "Si", "Si", "Si", "Si", "Si", "Si", "Si", "Si", "Si", "Si", "Si", "Si", "Si", "Si", "Si", "Si", "Si", "Si", "Si", "Si", "Si", "Hf", "Hf", "Hf", "Hf", "Hf", "Hf", "N", "N", "N", "N", "N", "N", "N", "Hf", "Hf", "Hf", "Hf", "Hf", "Hf", "N", "N", "N", "N", "N", "N", "N", "N", "N", "N", "N", "Hf", "Hf", "Hf", "Hf", "Hf", "Hf", "N", "N", "N", "N", "N", "N", "Hf", "Hf", "Hf", "Hf", "Hf", "Hf"], "cartesian_positions_angstrom": [[-9.617, -1.04, -16.386], [-3.21, 2.294, -16.368], [-6.409, -1.04, -16.369], [-3.203, -1.041, -16.301], [-6.419, 2.293, -16.3], [-4.814, 0.632, -16.418], [-4.808, 3.959, -16.423], [-1.599, 3.972, -16.412], [-8.026, 0.645, -16.411], [-1.597, 0.617, -16.415], [-8.019, -2.714, -16.417], [-9.62, 2.294, -16.253], [-1.604, 3.895, -14.247], [-8.009, 0.563, -14.247], [-4.816, 0.625, -14.251], [-4.806, 3.958, -14.251], [-1.62, 0.678, -14.234], [-8.013, -2.652, -14.234], [-6.394, -1.039, -14.105], [-9.617, -1.03, -14.12], [-3.226, 2.291, -14.106], [-3.18, -1.034, -14.041], [-6.446, 2.296, -14.042], [-9.622, 2.307, -13.95], [-1.902, 5.554, -11.469], [-7.71, 2.226, -11.467], [-5.776, -1.068, -11.421], [-3.837, 2.266, -11.42], [-9.616, -1.049, -11.391], [-9.615, -3.283, -10.645], [-3.835, 0.04, -10.647], [-5.778, 3.372, -10.641], [-1.923, 3.369, -10.579], [-7.692, 0.038, -10.583], [-9.615, 3.327, -8.264], [-3.833, -0.002, -8.269], [-5.78, 3.33, -8.266], [-1.926, 3.346, -8.23], [-7.687, 0.016, -8.232], [-1.92, 1.112, -7.475], [-7.696, -2.218, -7.476], [-3.857, 4.444, -7.471], [-5.758, 1.113, -7.471], [-9.616, 1.117, -7.46], [-7.693, -2.221, -5.104], [-3.846, 4.442, -5.104], [-5.77, 1.11, -5.104], [0.0, 4.442, -5.104], [-1.923, 1.11, -5.104], [-5.77, -1.11, -4.318], [-1.923, 5.552, -4.318], [-3.846, 2.221, -4.318], [-7.693, 2.221, -4.318], [0.0, 2.221, -4.318], [-5.77, -1.11, -1.963], [-1.923, 5.552, -1.963], [-3.846, 2.221, -1.963], [-7.693, 2.221, -1.963], [0.0, 2.221, -1.963], [-3.846, 0.0, -1.178], [0.0, 6.662, -1.178], [-1.923, 3.331, -1.178], [-5.77, 3.331, -1.178], [-7.693, 0.0, -1.178], [-3.846, 0.0, 1.178], [0.0, 6.662, 1.178], [-1.923, 3.331, 1.178], [-5.77, 3.331, 1.178], [-7.693, 0.0, 1.178], [-1.923, 1.11, 1.963], [-7.693, -2.221, 1.963], [0.0, 4.442, 1.963], [-3.846, 4.442, 1.963], [-5.77, 1.11, 1.963], [-1.923, 1.11, 4.318], [-7.693, -2.221, 4.318], [0.0, 4.442, 4.318], [-3.846, 4.442, 4.318], [-5.77, 1.11, 4.318], [0.0, 2.221, 5.104], [-5.77, -1.11, 5.104], [-7.693, 2.221, 5.104], [-1.923, 5.552, 5.104], [-3.846, 2.221, 5.104], [-7.693, 2.214, 7.462], [-3.836, 2.217, 7.474], [-1.934, 5.55, 7.473], [-9.614, -1.112, 7.478], [-5.773, -1.112, 7.478], [-5.766, 3.316, 8.237], [-0.006, 6.647, 8.236], [-3.86, 0.001, 8.273], [-1.913, 3.334, 8.272], [-7.694, 0.004, 8.269], [-5.771, 3.296, 10.588], [-0.001, 6.627, 10.589], [-3.856, -0.039, 10.654], [-1.915, 3.292, 10.65], [-7.694, -0.046, 10.654], [-7.694, -2.28, 11.403], [-1.916, 1.07, 11.431], [-3.856, 4.399, 11.432], [-5.79, 1.111, 11.478], [0.016, 4.44, 11.476], [-7.701, 1.032, 13.966], [-4.528, 1.042, 14.058], [-1.257, 4.375, 14.057], [-1.312, 1.048, 14.12], [-7.704, -2.293, 14.135], [-4.477, 4.379, 14.119], [-9.306, -0.671, 14.251], [-6.085, -0.669, 14.252], [-2.89, -0.616, 14.269], [-2.898, 2.711, 14.268], [-6.1, 2.774, 14.264], [-9.312, 2.775, 14.264], [-7.701, 1.045, 16.272], [-9.302, -0.61, 16.435], [-6.107, -0.61, 16.433], [-9.295, 2.696, 16.429], [-6.105, 2.699, 16.43], [-2.891, -0.623, 16.436], [-2.896, 2.711, 16.44], [-1.285, 4.377, 16.317], [-4.503, 1.049, 16.32], [-4.494, 4.376, 16.385], [-1.295, 1.048, 16.387], [-7.703, -2.283, 16.404], [-9.3, -0.629, 18.681], [-2.896, 2.711, 18.688], [-6.104, 2.723, 18.682], [-9.31, 2.726, 18.677], [-2.894, -0.614, 18.68], [-6.095, -0.626, 18.675], [-1.301, 1.053, 18.68], [-4.506, 1.052, 18.674], [-7.702, 1.047, 18.673], [-1.282, 4.375, 18.675], [-4.49, 4.376, 18.682], [-7.704, -2.283, 18.678], [-1.298, 4.395, 20.903], [-4.503, 4.392, 20.909], [-7.704, -2.284, 20.904], [-1.288, 1.038, 20.908], [-4.494, 1.042, 20.903], [-7.701, 1.054, 20.897], [-2.896, 2.719, 20.913], [-6.092, 2.714, 20.912], [-9.298, 2.712, 20.905], [-2.894, -0.615, 20.907], [-6.108, -0.61, 20.903], [-9.316, -0.609, 20.91]]}}, {"contact_face": "(111)", "contact_strains_percent": [4.1, 4.1], "area_angstrom2": 38.4, "formula": "Hf20N24Si48", "electron_barrier_eV": 0.99, "hole_barrier_eV": 0.13, "interface_energy_J_per_m2": 1.07, "k_mesh": [6, 6, 1], "largest_force_eV_per_angstrom": 0.048, "relaxation_settled": true, "thickest_mixed_layer_angstrom": 0.0, "contact_atoms": 44, "contact_atoms_over_3.6_angstrom_from_the_semiconductors": 28, "structure_from_the_learned_potential": {"lattice_angstrom": [[0.0, 6.662, 0.0], [-5.77, -3.331, 0.0], [1.907, -0.01, 38.783]], "species": ["N", "N", "N", "N", "Hf", "Hf", "Hf", "Hf", "N", "N", "N", "N", "Si", "Si", "Si", "Si", "Si", "Si", "Si", "Si", "Si", "Si", "Si", "Si", "Si", "Si", "Si", "Si", "Si", "Si", "Si", "Si", "Si", "Si", "Si", "Si", "Si", "Si", "Si", "Si", "Si", "Si", "Si", "Si", "Si", "Si", "Si", "Si", "Si", "Si", "Si", "Si", "Si", "Si", "Si", "Si", "Si", "Si", "Si", "Si", "N", "N", "N", "N", "Hf", "Hf", "Hf", "Hf", "N", "N", "N", "N", "Hf", "Hf", "Hf", "Hf", "N", "N", "N", "N", "Hf", "Hf", "Hf", "Hf", "N", "N", "N", "N", "Hf", "Hf", "Hf", "Hf"], "cartesian_positions_angstrom": [[-1.909, 3.333, -15.584], [-4.786, -1.644, -15.583], [-4.78, 1.652, -15.582], [-1.931, -0.002, -15.584], [-3.817, 3.389, -14.271], [-1.013, 1.655, -14.269], [-0.91, 4.948, -14.268], [-3.834, -0.0, -14.232], [-5.758, 3.333, -13.403], [-2.982, 1.719, -13.173], [-2.768, 5.069, -13.172], [-5.747, -0.122, -13.172], [-5.755, 3.335, -11.528], [-3.577, 2.082, -11.494], [-5.761, -0.82, -11.493], [-2.158, 5.406, -11.493], [-3.834, 0.002, -10.457], [-1.909, 3.334, -10.448], [-5.766, 3.336, -8.525], [-3.842, 0.002, -8.134], [-1.919, 3.334, -8.131], [-3.918, 4.399, -7.467], [-5.766, 1.202, -7.468], [-1.844, 1.069, -7.467], [-1.923, 1.11, -5.104], [-3.846, -2.221, -5.104], [0.0, 4.442, -5.104], [0.0, 2.221, -4.318], [-1.923, -1.11, -4.318], [-3.846, 2.221, -4.318], [0.0, 2.221, -1.963], [-1.923, -1.11, -1.963], [-3.846, 2.221, -1.963], [-3.846, 0.0, -1.178], [0.0, 6.662, -1.178], [-1.923, 3.331, -1.178], [-3.846, 0.0, 1.178], [0.0, 6.662, 1.178], [-1.923, 3.331, 1.178], [-1.923, 1.11, 1.963], [-3.846, -2.221, 1.963], [0.0, 4.442, 1.963], [-1.923, 1.11, 4.318], [-3.846, -2.221, 4.318], [0.0, 4.442, 4.318], [0.0, 2.221, 5.104], [-1.923, -1.11, 5.104], [-3.846, 2.221, 5.104], [-1.93, 5.466, 7.467], [-3.774, 2.265, 7.467], [-0.082, 2.263, 7.467], [-5.775, 3.329, 8.132], [-3.854, -0.0, 8.136], [-1.929, 3.332, 8.523], [-5.775, 3.327, 10.45], [-3.851, -0.004, 10.461], [-4.104, -2.085, 11.495], [-5.527, 1.254, 11.495], [-1.923, 0.816, 11.496], [-1.929, 3.324, 11.542], [-4.701, -1.723, 13.176], [-4.913, 1.595, 13.175], [-1.934, 0.117, 13.177], [-1.926, 3.328, 13.403], [-3.848, -0.004, 14.234], [-3.873, 3.268, 14.27], [-1.006, 5.043, 14.276], [-0.905, 1.674, 14.275], [-2.893, 1.642, 15.587], [-5.751, -0.0, 15.586], [-2.901, -1.653, 15.587], [-5.771, 3.327, 15.589], [-1.928, 3.327, 16.888], [-4.819, 1.654, 16.886], [-1.93, 0.004, 16.887], [-4.804, -1.672, 16.886], [-0.967, 4.992, 18.119], [-3.846, 3.323, 18.116], [-0.962, 1.664, 18.119], [-3.848, -0.005, 18.119], [-2.89, 1.666, 19.394], [-5.777, -0.005, 19.395], [-2.889, 4.986, 19.393], [-5.771, 3.326, 19.392], [-1.927, 3.328, 20.669], [-4.806, 1.66, 20.667], [-1.925, -0.006, 20.667], [-4.811, -1.674, 20.667], [-3.848, -0.015, 21.898], [-0.975, 1.662, 21.899], [-3.851, 3.325, 21.898], [-0.959, 4.997, 21.898]]}, "structure_relaxed_in_r2scan": {"lattice_angstrom": [[0.0, 6.662, 0.0], [-5.77, -3.331, 0.0], [1.988, 0.054, 38.686]], "species": ["N", "N", "N", "N", "Hf", "Hf", "Hf", "Hf", "N", "N", "N", "N", "Si", "Si", "Si", "Si", "Si", "Si", "Si", "Si", "Si", "Si", "Si", "Si", "Si", "Si", "Si", "Si", "Si", "Si", "Si", "Si", "Si", "Si", "Si", "Si", "Si", "Si", "Si", "Si", "Si", "Si", "Si", "Si", "Si", "Si", "Si", "Si", "Si", "Si", "Si", "Si", "Si", "Si", "Si", "Si", "Si", "Si", "Si", "Si", "N", "N", "N", "N", "Hf", "Hf", "Hf", "Hf", "N", "N", "N", "N", "Hf", "Hf", "Hf", "Hf", "N", "N", "N", "N", "Hf", "Hf", "Hf", "Hf", "N", "N", "N", "N", "Hf", "Hf", "Hf", "Hf"], "cartesian_positions_angstrom": [[-1.944, 3.328, -15.484], [-4.815, -1.647, -15.507], [-4.82, 1.634, -15.504], [-1.977, -0.005, -15.511], [-3.869, 3.367, -14.186], [-1.049, 1.636, -14.186], [-0.948, 4.938, -14.172], [-3.866, -0.022, -14.146], [-5.799, 3.327, -13.339], [-2.992, 1.703, -13.116], [-2.816, 5.052, -13.11], [-5.789, -0.107, -13.115], [-5.773, 3.332, -11.444], [-3.619, 2.094, -11.426], [-5.785, -0.832, -11.419], [-2.173, 5.419, -11.418], [-3.859, 0.009, -10.406], [-1.935, 3.336, -10.409], [-5.769, 3.339, -8.525], [-3.856, 0.008, -8.094], [-1.928, 3.335, -8.097], [-3.918, 4.403, -7.462], [-5.774, 1.202, -7.461], [-1.85, 1.069, -7.465], [-1.923, 1.11, -5.104], [-3.846, -2.221, -5.104], [0.0, 4.442, -5.104], [0.0, 2.221, -4.318], [-1.923, -1.11, -4.318], [-3.846, 2.221, -4.318], [0.0, 2.221, -1.963], [-1.923, -1.11, -1.963], [-3.846, 2.221, -1.963], [-3.846, 0.0, -1.178], [0.0, 6.662, -1.178], [-1.923, 3.331, -1.178], [-3.846, 0.0, 1.178], [0.0, 6.662, 1.178], [-1.923, 3.331, 1.178], [-1.923, 1.11, 1.963], [-3.846, -2.221, 1.963], [0.0, 4.442, 1.963], [-1.923, 1.11, 4.318], [-3.846, -2.221, 4.318], [0.0, 4.442, 4.318], [0.0, 2.221, 5.104], [-1.923, -1.11, 5.104], [-3.846, 2.221, 5.104], [-1.923, 5.459, 7.463], [-3.777, 2.254, 7.464], [-0.076, 2.255, 7.467], [-5.767, 3.321, 8.103], [-3.843, -0.013, 8.101], [-1.926, 3.32, 8.525], [-5.769, 3.316, 10.417], [-3.846, -0.019, 10.416], [-4.086, -2.104, 11.437], [-5.533, 1.234, 11.428], [-1.92, 0.822, 11.43], [-1.932, 3.32, 11.452], [-4.714, -1.714, 13.128], [-4.89, 1.599, 13.121], [-1.917, 0.096, 13.126], [-1.908, 3.323, 13.352], [-3.841, 0.011, 14.158], [-3.838, 3.284, 14.198], [-0.989, 5.044, 14.184], [-0.888, 1.684, 14.199], [-2.894, 1.634, 15.519], [-5.731, -0.008, 15.523], [-2.889, -1.647, 15.516], [-5.764, 3.321, 15.497], [-1.914, 3.326, 16.811], [-4.807, 1.669, 16.81], [-1.904, 0.019, 16.814], [-4.788, -1.679, 16.814], [-0.947, 5.016, 18.08], [-3.816, 3.353, 18.087], [-0.94, 1.685, 18.094], [-3.821, 0.012, 18.086], [-2.874, 1.698, 19.347], [-5.758, 0.022, 19.352], [-2.848, 5.003, 19.352], [-5.735, 3.348, 19.347], [-1.906, 3.348, 20.613], [-4.775, 1.686, 20.62], [-1.902, 0.027, 20.614], [-4.782, -1.646, 20.606], [-3.818, 0.021, 21.886], [-0.934, 1.719, 21.886], [-3.808, 3.377, 21.889], [-0.916, 5.034, 21.889]]}}], "notes_on_the_results": {"notes": ["at hole barriers under 0.25 eV the Fermi level is inside r²SCAN's own valence band, whose holes may hold the barrier up", "the search could add or remove atoms at the chemical potentials given, as if from a reservoir, and the interface energy includes what that gained; had the two crystals been their only source, with pure elements left over, the same cells would give 2.54 J/m², or less if those elements reacted in turn"]}, "run_times": ["structure search with the learned potential PET-MAD, 7 runs (92 to 287 atoms): 291 to 943 s each on 16 vCPUs (AMD EPYC, Intel Xeon).", "r²SCAN relaxation in our DFT code, 4 runs (92 to 287 atoms): 76 to 1,356 s each on 16 vCPUs (AMD EPYC).", "r²SCAN single point in our DFT code (287 atoms): 1,179 s on 60 vCPUs (AMD EPYC).", "r²SCAN single point in our DFT code (287 atoms): 574 s on 60 vCPUs (AMD EPYC).", "r²SCAN single point in our DFT code, 2 runs (92 to 152 atoms): 191 to 363 s each on 16 vCPUs (AMD EPYC, Intel Xeon)."]}